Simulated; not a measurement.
{"formula": "Sr2Cu2O5", "space_group": "Pbam", "property": "lattice thermal conductivity", "of": {"temperature_K": 300}, "method": {"name": "the phonons' Boltzmann equation with three-phonon, four-phonon and isotope scattering but none by electrons, and wave-like tunnelling between branches, on forces from r²SCAN", "program": "The DFT code, phono3py 4.13 and FourPhonon 1.3, with our own scripts for the force constants", "known_error": "In our test on six metals, against the lattice's part in published calculations that have the electrons' scattering, three came within 15% and three were about 2 to 4 times too high, and four carbides and nitrides that we checked for their high values were 4 to 9 times too high."}, "notes": ["The crystal is taken as perfectly ordered, and any mixing of its elements on one kind of site, as in a solid solution, would usually lower the conductivity, and greatly if their masses differ widely.", "The conductivity is a mean over directions, for the perfect lattice as it is at 0 K, whether or not that survives to this temperature.", "The force constants were fitted to the forces in 78 randomly displaced supercells, without the long-range forces of Born charges, which need a gap.", "In r²SCAN the crystal has no gap, or one of under 0.1 eV. Heat that electrons carry, which is most of a good metal's, is left out, and so is their scattering of phonons. In our test, InAs, InSb and black phosphorus, whose calculated gaps are under 0.1 eV, came within 13% of their measured conductivities. Cu, TiC and θ-TaN came within 15% of the lattice's part in published calculations that have that scattering, but W was 4 times as high. Al was about 2 to 3.5 times as high as published even without it. TiN, HfN, TaC and NbC, which were checked for their high values, were 4 to 9 times as high as published lattice parts.", "The strongest bonds set the cubic forces' share, which says little of a loosely held atom.", "The carriers' medians are weighted by the heat that each mode carries, and that of the free path needn't be the product of the other two. These medians follow whichever modes still carry the heat, so more scattering can raise them.", "Branches are counted from the lowest at each wavevector.", "The phonons' mesh has 495 wavevectors, and a listed mode's share of the heat is that of all its equivalent wavevectors together. The modes nearest Γ also stand for the longer waves that the mesh misses, so their shares, and those of the lowest frequencies, depend on the mesh.", "Tunnelling between branches is in the conductivity, and is left out of the shares of the heat and of the medians.", "The grains' walls are taken to scatter every phonon. The values by axis within one grain have the bulk crystal's tunnelling.", "The heat capacity and the diffusivity too are the vibrations' alone.", "The supercells' electrons are smeared by 0.2 eV, which weakens any anomaly that comes from the Fermi surface.", "Wavevectors q are in the reciprocal axes of the conventional cell."], "caution": "Some of these results are doubtful; see the notes after them.", "values": {"conductivity_W_per_m_K": 3.0, "conductivity_by_axis_W_per_m_K": {"a": 2.8, "b": 2.8, "c": 3.6}, "isotopically_pure_conductivity_W_per_m_K": 3.0, "conductivity_in_100_nm_grains_W_per_m_K": 2.5, "conductivity_by_axis_within_one_100_nm_grain_W_per_m_K": {"a": 2.3, "b": 2.1, "c": 3.0}, "frequency_below_which_heat_is_carried_in_100_nm_grains_cm-1": {"50%": 82, "90%": 212}, "percent_of_heat_by_the_lowest_three_branches_in_100_nm_grains": 55, "lattice_thermal_diffusivity_mm2_per_s": 1.1, "isochoric_heat_capacity_MJ_per_m3_K": 2.85, "heat_carriers": {"median_free_path_nm": 13, "median_speed_km_per_s": 3.0, "median_lifetime_ps": 3.8, "percent_of_heat_capacity_that_carries_half_the_heat": 0.95}, "frequency_below_which_heat_is_carried_cm-1": {"50%": 71, "90%": 188}, "percent_of_heat_by_frequency_cm-1": {"0 to 50": 31, "50 to 100": 40, "100 to 150": 13, "150 to 200": 7, "200 to 250": 2, "250 to 300": 1, "300 to 350": 2, "over 350": 4}, "percent_of_heat_by_branch": {"1": 20, "2": 21, "3": 21, "4": 5, "5": 7, "6": 2, "7 to 54": 23}, "modes_that_carry_the_most_heat": [{"branch": 3, "at": "q = (0, 1/5, 0)", "equivalent_wavevectors": 2, "frequency_cm-1": 34, "speed_km_per_s": 5.3, "lifetime_ps": 31, "percent_of_heat": 3.8}, {"branch": 3, "at": "q = (0, 1/5, 1/11)", "equivalent_wavevectors": 4, "frequency_cm-1": 63, "speed_km_per_s": 5.8, "lifetime_ps": 7.0, "percent_of_heat": 2.3}, {"branch": 3, "at": "q = (0, 0, 1/11)", "equivalent_wavevectors": 2, "frequency_cm-1": 52, "speed_km_per_s": 6.0, "lifetime_ps": 9.2, "percent_of_heat": 2.1}, {"branch": 1, "at": "q = (0, 1/5, 0)", "equivalent_wavevectors": 2, "frequency_cm-1": 20, "speed_km_per_s": 3.2, "lifetime_ps": 46, "percent_of_heat": 2.1}, {"branch": 2, "at": "q = (1/9, 1/5, 0)", "equivalent_wavevectors": 4, "frequency_cm-1": 31, "speed_km_per_s": 3.4, "lifetime_ps": 21, "percent_of_heat": 2.1}, {"branch": 3, "at": "q = (1/9, 1/5, 0)", "equivalent_wavevectors": 4, "frequency_cm-1": 52, "speed_km_per_s": 5.3, "lifetime_ps": 8.2, "percent_of_heat": 1.9}, {"branch": 1, "at": "q = (1/9, 0, 0)", "equivalent_wavevectors": 2, "frequency_cm-1": 24, "speed_km_per_s": 3.5, "lifetime_ps": 31, "percent_of_heat": 1.9}, {"branch": 1, "at": "q = (0, 0, 1/11)", "equivalent_wavevectors": 2, "frequency_cm-1": 27, "speed_km_per_s": 3.3, "lifetime_ps": 26, "percent_of_heat": 1.9}], "heat_capacity_weighted_anharmonic_linewidth_percent_of_frequency": 4.1, "cubic_forces_at_classical_thermal_displacements_percent_of_harmonic": 21, "four_phonon_percent_of_heat_carrying_phonons_scattering": 10, "tunnelling_percent_of_conductivity": 13}, "structure": {"cell": {"a": 5.481, "b": 10.898, "c": 3.695}, "sites": [["Sr", "4g", 0.2168, 0.1348, 0], ["Cu", "4h", 0.2436, 0.3783, 0.5], ["O", "2b", 0, 0, 0.5], ["O", "4g", 0.2022, 0.4027, 0], ["O", "4h", 0.0105, 0.732, 0.5]], "relaxed_in": "r²SCAN", "starting_structure": "a calculated one from the Materials Project"}, "ground_state": {"method": "r²SCAN", "program": "dft", "energy_above_hull_meV_per_atom": 55, "magnetic_order": "none"}, "notes_on_the_results": {"notes": ["The conductivity would be 11% higher without four-phonon scattering, and unchanged in the relaxation-time approximation.", "Our own correction for the longest sound waves, which phono3py's mesh samples poorly, gives 12% of the conductivity.", "Tunnelling isn't calculated again for the mean values without four-phonon scattering, with one isotope of each element and in grains, but is held at 0.41 W/(m K).", "By the fitted force constants, the lowest optical mode at Γ is 86 cm⁻¹, moving the atoms mostly along a, with 67% of its kinetic energy on Sr, 23% on Cu and 10% on O; and the lowest mode of the waves that double the cell, at q = (0, 1/2, 0), is 49 cm⁻¹, moving the atoms mostly along c, with 49% of its kinetic energy on Sr, 32% on Cu and 20% on O.", "At 300 K its phonons are strongly damped. Heat then also shifts their frequencies, which is left out, and can change the value by a third or more.", "A separate calculation of its harmonic spectrum, by frozen waves, found no imaginary mode at its own wavevectors.", "The remaining notes are on the crystal's structure and ground state.", "Learned potentials relaxed some other structures of this formula and put them higher, and DFT didn't calculate them, so one may still be lower.", "By the formula's charges, there are holes on its Cu or its anions, which r²SCAN may spread too far. So the real crystal may have moments or a gap, as most other salts with such holes do in our calculations."]}, "run_times": {"this_property": ["Drawing of randomly displaced supercells: 2 s on 4 vCPUs (AMD EPYC).", "r²SCAN single point, 82 runs: from 25 s (54 atoms, 36 k-points) to 90 s (90 atoms, 36 k-points) on 16 vCPUs (AMD EPYC), summing to 67 min.", "phono3py and FourPhonon, phonon Boltzmann transport with three-phonon scattering and randomly sampled four-phonon processes, after a fit of force constants to given forces (18 atoms, 495 three-phonon q-points): 4.6 min on 16 vCPUs (AMD EPYC).", "Together these used 19 vCPU-hours."]}}